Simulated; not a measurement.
{"formula": "SrPdZn", "space_group": "P6_3/mmc", "property": "optical response and colour of a metal", "method": {"name": "r²SCAN", "program": "dft", "known_error": "In our tests on 21 metals, its reflectance near 633 nm missed the measured one by 4 percentage points in the median, but by 19 to 28 in copper, TiN and AuAl₂, and in an earlier test by 38 in VN."}, "notes": ["The spectrum is that of independent particles, without local fields or spin–orbit coupling. The free electrons' damping isn't calculated, but taken as 0.1 eV. The transitions between bands are smeared by 0.1 eV, and their lifetimes, which would smooth peaks and dips, are left out.", "The lowest plasmon is taken as the first energy at which ε₁ rises through zero with an ε₂ under 2, or under 5 if that zero is sharp. The strongest peak of energy loss can lie far higher."], "structure": {"cell": {"a": 4.384, "c": 8.633}, "sites": [["Sr", "2a", 0, 0, 0], ["Pd", "2c", "1/3", "2/3", 0.25], ["Zn", "2d", "1/3", "2/3", 0.75]], "relaxed_in": "r²SCAN", "starting_structure": "a calculated one from the Alexandria database"}, "values": {"unscreened_plasma_energy_of_free_electrons_eV": 5.3, "least_unscreened_plasma_energy_over_polarisations_eV": 4.21, "polarisation_of_plasmon_and_onset": "across c", "lowest_plasmon_eV": 6.63, "interband_onset_eV": null, "reflectance_percent": {"450 nm": 52, "550 nm": 59, "633 nm": 55, "650 nm": 54}, "permittivity_at_633_nm": {"ε1": -7.1, "ε2": 12}, "interband_ε2": {"0.5 eV": 42, "0.75 eV": 19, "1 eV": 8.0, "1.25 eV": 12, "1.5 eV": 16, "2 eV": 11, "3 eV": 6.9, "5 eV": 2.4}, "plasmonic_quality_−ε1/ε2_at_633_nm": 0.58, "colour_CIELAB": {"L*": 81, "a*": -5, "b*": 5, "C*": 7}, "sunlight_absorbed_by_an_opaque_piece_percent": 39, "daylight_through_a_10_nm_film_percent": 36, "width_of_hyperbolic_range_eV": 0.0, "absorption_of_a_small_sphere_in_water_um2_per_um3": {"400 to 700 nm": 27, "700 to 1350 nm": 9.9}, "mean_interband_ε2_from_800_to_2500_nm": 18}, "ground_state": {"method": "r²SCAN", "program": "dft", "energy_above_hull_meV_per_atom": 0, "magnetic_order": "none"}, "notes_on_the_results": {"notes": ["A reflectance is a flat surface's at normal incidence, and the colour is that of its mirror reflection in daylight. They and ε are means over polarisations. The film is free-standing, and the sunlight is AM1.5G. The sphere is far smaller than the wavelength, and a value for a range is a mean over photon energy.", "The crystal is so anisotropic that the film is calculated from the whole tensor of ε, and not from its mean. The film's value is the daylight that passes through flat grains which are much wider than the wavelength, averaged over all their orientations, for unpolarised light that falls face on. A single crystal 10 nm thick would pass 32 to 41%, depending on its orientation. A film whose grains are far smaller than its thickness would pass 37%, by Bruggeman's effective medium. We haven't tested either model of the grains against a measured film, and grains of a size between them can give a value outside both.", "The free electrons' plasma energy is 5.30 eV (5.8 across c and 4.2 along c). The plasmon is given for light polarised across c, where the crystal conducts best. With the transitions between bands, the lowest plasmon lies at 6.63 eV, where that polarisation's ε₁ rises through zero and ε₂, with the free electrons' part, is 1.0. By axis, the lowest plasmons are: 6.63 eV across c and none under 8 eV (a zero at 1.52 eV is too damped) along c.", "Up to 8 eV, the mean ε₂ of the transitions between bands has local peaks of 43 at 0.5 eV and 18 at 1.4 eV. For light polarised across c, the ε₂ of the transitions between bands is already over 1 at 0.3 eV, the lowest energy that is looked at, so no onset is given. A clear window, in which it stays under 1 just above the plasmon, is looked for only where the plasmon lies under 5 eV.", "At 633 nm, by axis, ε is −13 + 16i across c and 4.7 + 5.8i along c. Depending on the polarisation, it reflects 70% across c and 26% along c, a contrast of 43 points by the unrounded values.", "Between 0.5 and 5 eV, a small sphere of it in water absorbs with its most prominent peak at 4.99 eV, where its cross-section for each volume is 158 μm² per μm³ and ε is −2.7 + 2.3i for the polarisation that absorbs most. The sphere's plasmon needs ε₁ near −3.5 and a small ε₂.", "From 5.00 eV to 6.62 eV, ε₁ is negative for one polarisation and positive for another, and that is the widest of several such stretches. But to count as hyperbolic it has to be larger in size than ε₂ in both, and no such range is 0.05 eV wide. Within that stretch it comes nearest at 6.46 eV, where ε is −0.31 + 1.0i across c and 0.78 + 2.6i along c."]}, "run_times": {"this_property": ["r²SCAN single point with independent-particle optics (6 atoms, 500 k-points, 103 bands, k·p interpolation between the k-points): 60 s on 4 vCPUs (AMD EPYC)."]}}